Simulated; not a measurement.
{"material": "amorphous SiO₂/largely crystalline HfO₂ with an oxide layer of 75% Ge and 25% Al", "family": "dipole layers between amorphous silica and largely crystalline hafnia", "design": {"dopant": "Ge", "codopant": "Al", "share": 25}, "added_cations_1e14_per_cm2": {"Al": 1.81, "Ge": 5.44}, "method": "Learned potentials made this structure. NEP89 quenched the two films, and PET-MAD relaxed them, and then, with every mass set to 25 u, melted the middle of the stack at 5000 K, held it at 3200 K for 4.5 ps, cooled it to 1400 K in 9 ps and then to 100 K, and relaxed it. r²SCAN at 500 eV (PAW, Γ point, dipole correction) then relaxed it for up to 12 steps, towards 0.12 eV/Å. Atoms tagged 0 stayed where the potentials put them, and those tagged 2 moved as one body. The undoped stacks' and crystalline oxides' values were calculated beforehand in the DFT code, with the same PAW files. A threshold shift is the vacuum step of a blank, which is the same stack with a layer of HfO₂, less this stack's.", "check_against_measurements": "This method missed its check: for six elements, differences between mean shifts were 0.32 V off, where 0.25 was allowed and predicting no change gives 0.44. That supports a large change's direction, and not its size. The other quantities are unchecked. Measured with Al alone, in other stacks: +40 mV for each 10¹⁴/cm² (Suarez-Segovia et al., IEEE Electron Device Letters), and +0.12 V for 0.56 nm of its oxide (Zheng et al., IEEE Transactions on Electron Devices, 2022). No measured shift was compared for Ge.", "limits": "There is no silicon channel, gate metal or fixed charge, and the layer was put at the interface by hand. The potentials have no explicit long-range electrostatics. PET-MAD's energies favour large dipoles more than r²SCAN's do, so it probably exaggerates differences between layers. The slab's free faces can set its gap. The melt's height is fixed by an assumed volume for each oxide, which the added thickness mostly repeats.", "note": "This is one small glass. Its step scatters from glass to glass by 0.6 to 1.2 V, depending on the layer, so only the mean of many is a prediction. A state's shares are as the DFT code divides it among the atoms, and another division would give other shares.", "zero_of_the_shifts": "The blank only adds HfO₂ to HfO₂, which should shift nothing, yet its vacuum step lies 0.26 ± 0.05 V from that of the stack with no layer, for an unknown cause. So the zero of these shifts is unsure by about that much, and those from the blank were mostly more negative than the measured ones.", "threshold_shift_of_all_cells_V": {"mean": 0.017, "standard_error": 0.077, "cells": 126, "mean_from_the_stack_with_no_layer": 0.277}, "r2SCAN": {"vacuum_step_hafnia_less_silica_eV": -0.47, "slab_gap_eV": 2.994, "highest_filled_state_shares": {"O": 0.95, "Si": 0.0, "Hf": 0.05, "Ge": 0.0, "Al": 0.0}, "lowest_empty_state_shares": {"O": 0.6, "Si": 0.03, "Hf": 0.08, "Ge": 0.29, "Al": 0.01}, "threshold_shift_V": -1.915, "largest_force_left_eV_per_angstrom": 0.72, "dopants": {"Al": {"effective_coordination_number": 4.49, "oxygen_bond_angstrom": 1.807, "share_of_its_oxygens_on_Si": 0.22, "share_of_its_oxygens_on_Hf": 0.67}, "Ge": {"effective_coordination_number": 4.04, "oxygen_bond_angstrom": 1.769, "share_of_its_oxygens_on_Si": 0.2, "share_of_its_oxygens_on_Hf": 0.55}}, "Si_O_Si_bridges": 43, "oxygens_on_one_Si": 10, "O_O_bonds": 0}, "structure_from_the_learned_potentials": {"cell_angstrom": [10.5, 10.5, 29.0], "elements": "O Si Si Si O O O Si O O O Si Si O Si O Si Si Si O Si O O Si O O O Si Si O O O O O Si O O Si O O Si O O O O Si O O Si O O O O Si O Si O O O Si Si O O Si O O O O O O O O Hf O O Hf O O O O Hf O O Hf Hf O Hf O O O Hf O Hf O O O O O Hf O Hf O O O Hf O O Hf O O Hf Hf O O Hf O O O O Hf Hf O O O O Hf O Hf O O Hf O O O Hf O O O Hf O Hf O O Hf O O O Ge O Ge Ge O O O Ge O Al O O O O Al O O Ge Ge O", "tags": "11100011111001000110111001011001110001011000001100101011000001110010000121212211121221122211111221212111221211112122221122111122221211222222112111111111111111111111111", "positions_angstrom": [[9.453, 3.174, 12.39], [3.978, 3.925, 11.491], [6.279, 7.532, 9.128], [1.159, 3.825, 5.969], [6.919, 7.622, 5.985], [6.469, 1.469, 6.206], [10.191, 4.103, 9.905], [6.672, 5.563, 11.549], [9.814, 0.891, 9.995], [7.602, 10.487, 11.047], [3.395, 9.026, 11.267], [8.874, 3.632, 6.294], [10.361, 4.846, 8.47], [4.746, 9.245, 15.466], [3.841, 4.795, 5.773], [1.033, 4.197, 7.556], [7.846, 0.888, 6.883], [8.223, 1.014, 9.959], [4.307, 9.729, 10.105], [4.77, 3.497, 5.374], [7.902, 9.617, 12.369], [6.422, 6.539, 10.342], [5.441, 4.55, 11.749], [8.081, 8.376, 6.868], [1.217, 0.791, 8.206], [4.305, 5.064, 19.583], [1.856, 8.238, 7.386], [5.053, 9.2, 13.895], [0.48, 10.496, 9.371], [8.982, 2.022, 6.588], [10.392, 9.069, 8.838], [8.11, 4.98, 11.184], [4.89, 0.617, 10.74], [6.59, 9.35, 13.272], [2.26, 1.358, 7.103], [3.602, 4.779, 7.372], [3.718, 9.927, 8.596], [8.985, 3.672, 10.918], [2.317, 4.683, 5.18], [6.862, 6.301, 12.961], [4.896, 1.186, 12.27], [7.567, 8.204, 8.428], [1.594, 2.268, 5.954], [10.159, 4.002, 5.343], [4.715, 6.122, 5.451], [6.066, 3.047, 6.257], [2.758, 4.786, 12.163], [7.96, 2.568, 10.31], [0.318, 7.854, 7.862], [0.245, 6.421, 8.636], [1.474, 10.374, 10.61], [8.157, 9.908, 6.327], [1.404, 9.986, 13.198], [4.162, 3.597, 8.314], [10.464, 5.657, 12.659], [5.735, 6.512, 14.103], [7.372, 3.883, 5.732], [3.384, 2.216, 7.915], [7.768, 0.681, 8.469], [3.17, 9.232, 7.22], [5.41, 7.195, 6.461], [3.857, 3.879, 9.874], [5.534, 8.76, 9.817], [1.852, 9.307, 11.755], [5.585, 6.609, 7.976], [2.811, 0.039, 6.326], [3.923, 2.479, 12.219], [9.612, 7.793, 6.741], [8.996, 4.578, 7.617], [4.389, 8.449, 6.529], [5.712, 3.369, 7.829], [4.675, 7.631, 13.523], [4.375, 0.102, 23.391], [2.114, 6.308, 14.506], [5.847, 0.103, 22.006], [2.83, 0.201, 19.525], [3.082, 8.859, 23.763], [8.367, 7.101, 21.812], [1.833, 6.595, 18.249], [0.16, 1.122, 15.854], [0.067, 10.103, 14.651], [8.371, 3.602, 21.813], [5.184, 7.405, 19.178], [4.375, 3.602, 23.394], [6.959, 5.355, 22.298], [1.378, 3.891, 18.011], [5.534, 4.27, 16.446], [5.842, 7.103, 22.004], [0.276, 1.852, 23.814], [0.276, 8.853, 23.816], [4.999, 8.12, 17.099], [6.819, 4.171, 18.033], [8.162, 3.585, 19.539], [7.063, 1.989, 20.163], [1.875, 5.197, 20.192], [3.122, 0.103, 21.805], [5.523, 8.851, 23.819], [2.104, 8.754, 20.099], [9.627, 3.602, 23.394], [7.13, 5.482, 20.145], [1.709, 5.357, 22.292], [5.116, 6.031, 17.172], [9.668, 2.688, 18.728], [2.07, 1.939, 20.242], [1.712, 1.854, 22.291], [0.591, 7.106, 22.001], [10.453, 6.88, 16.678], [6.962, 1.852, 22.299], [6.411, 9.444, 17.589], [6.832, 0.848, 15.454], [6.704, 0.119, 19.457], [1.059, 8.534, 18.052], [5.847, 3.603, 22.007], [6.526, 7.258, 15.344], [1.711, 8.855, 22.289], [0.596, 0.104, 22.0], [0.274, 5.354, 23.816], [5.52, 5.354, 23.82], [7.255, 8.835, 20.179], [3.058, 3.452, 19.149], [9.625, 7.103, 23.394], [8.373, 0.096, 21.813], [3.248, 8.608, 17.935], [8.757, 8.335, 12.019], [4.766, 0.338, 19.339], [0.639, 1.793, 17.692], [3.12, 3.605, 21.81], [9.63, 0.1, 23.393], [8.333, 5.355, 23.767], [8.336, 1.855, 23.768], [8.457, 7.087, 15.964], [3.08, 5.359, 23.763], [10.026, 8.09, 19.161], [4.127, 3.498, 17.386], [6.96, 8.853, 22.297], [3.115, 7.112, 21.808], [0.594, 3.605, 22.001], [3.083, 1.856, 23.762], [4.372, 7.104, 23.392], [5.524, 1.852, 23.82], [3.314, 6.99, 19.709], [10.164, 7.903, 14.182], [8.333, 8.852, 23.77], [8.404, 7.218, 19.675], [8.098, 0.697, 18.05], [6.352, 1.734, 12.824], [0.861, 10.463, 18.475], [0.725, 5.311, 18.833], [1.073, 7.913, 11.66], [0.938, 7.3, 15.287], [7.626, 10.332, 16.65], [1.297, 8.934, 15.912], [8.801, 9.239, 15.91], [9.58, 5.352, 19.347], [9.481, 4.098, 13.939], [8.319, 2.926, 14.699], [5.839, 5.68, 18.884], [7.737, 6.892, 17.775], [5.179, 5.084, 14.621], [8.77, 0.203, 13.424], [0.721, 3.865, 14.334], [10.14, 7.386, 12.434], [8.813, 5.428, 14.908], [4.335, 0.027, 13.262], [7.597, 1.508, 14.02], [1.518, 5.085, 13.328], [2.641, 1.636, 17.98]]}, "structure_after_r2SCAN": {"cell_angstrom": [10.5, 10.5, 29.0], "elements": "O Si Si Si O O O Si O O O Si Si O Si O Si Si Si O Si O O Si O O O Si Si O O O O O Si O O Si O O Si O O O O Si O O Si O O O O Si O Si O O O Si Si O O Si O O O O O O O O Hf O O Hf O O O O Hf O O Hf Hf O Hf O O O Hf O Hf O O O O O Hf O Hf O O O Hf O O Hf O O Hf Hf O O Hf O O O O Hf Hf O O O O Hf O Hf O O Hf O O O Hf O O O Hf O Hf O O Hf O O O Ge O Ge Ge O O O Ge O Al O O O O Al O O Ge Ge O", "tags": "11100011111001000110111001011001110001011000001100101011000001110010000121212211121221122211111221212111221211112122221122111122221211222222112111111111111111111111111", "positions_angstrom": [[9.744, 3.079, 12.372], [4.109, 3.925, 11.465], [6.367, 7.426, 9.123], [1.159, 3.825, 5.969], [6.919, 7.622, 5.985], [6.469, 1.469, 6.206], [10.146, 4.155, 9.917], [6.816, 5.6, 11.525], [9.887, 0.945, 9.949], [7.788, 10.39, 11.011], [3.525, 9.048, 11.258], [8.874, 3.632, 6.294], [10.361, 4.846, 8.47], [5.269, 9.464, 15.582], [3.841, 4.795, 5.773], [1.033, 4.197, 7.556], [7.846, 0.888, 6.883], [8.292, 0.991, 9.944], [4.424, 9.674, 10.071], [4.77, 3.497, 5.374], [8.184, 9.653, 12.392], [6.914, 6.314, 10.12], [5.456, 4.766, 11.698], [8.081, 8.376, 6.868], [1.217, 0.791, 8.206], [5.121, 5.172, 19.4], [1.856, 8.238, 7.386], [5.38, 9.341, 14.009], [0.513, 10.477, 9.371], [8.982, 2.022, 6.588], [10.392, 9.069, 8.838], [8.151, 4.753, 11.598], [5.091, 0.538, 10.694], [6.87, 9.457, 13.293], [2.26, 1.358, 7.103], [3.602, 4.779, 7.372], [3.718, 9.927, 8.596], [9.065, 3.592, 10.996], [2.317, 4.683, 5.18], [6.956, 6.633, 12.707], [5.147, 1.16, 12.214], [7.567, 8.204, 8.428], [1.594, 2.268, 5.954], [10.159, 4.002, 5.343], [4.715, 6.122, 5.451], [6.066, 3.047, 6.257], [2.798, 4.63, 12.104], [8.012, 2.532, 10.358], [0.318, 7.854, 7.862], [0.245, 6.421, 8.636], [1.495, 10.282, 10.6], [8.157, 9.908, 6.327], [1.668, 9.938, 13.162], [4.162, 3.597, 8.314], [10.62, 5.6, 12.688], [6.114, 6.693, 14.073], [7.372, 3.883, 5.732], [3.384, 2.216, 7.915], [7.768, 0.681, 8.469], [3.17, 9.232, 7.22], [5.41, 7.195, 6.461], [3.922, 3.881, 9.863], [5.543, 8.543, 9.897], [1.995, 9.242, 11.724], [5.585, 6.609, 7.976], [2.811, 0.039, 6.326], [4.206, 2.471, 12.149], [9.612, 7.793, 6.741], [8.996, 4.578, 7.617], [4.389, 8.449, 6.529], [5.712, 3.369, 7.829], [4.929, 7.776, 13.74], [5.274, 0.255, 23.281], [2.474, 6.227, 14.372], [6.746, 0.256, 21.896], [3.673, 0.381, 19.444], [3.982, 9.013, 23.653], [9.266, 7.254, 21.702], [2.519, 6.748, 18.049], [0.796, 1.098, 15.818], [0.492, 10.074, 14.718], [9.27, 3.755, 21.703], [5.975, 7.487, 19.091], [5.274, 3.756, 23.284], [7.858, 5.508, 22.187], [2.216, 4.013, 17.856], [6.427, 4.33, 16.259], [6.741, 7.257, 21.894], [1.175, 2.005, 23.704], [1.175, 9.007, 23.706], [5.788, 8.168, 17.046], [7.689, 4.306, 17.896], [8.998, 3.736, 19.417], [7.945, 2.144, 20.07], [2.698, 5.375, 20.038], [4.021, 0.256, 21.695], [6.422, 9.004, 23.709], [2.9, 8.902, 20.012], [10.526, 3.755, 23.284], [7.945, 5.606, 20.036], [2.608, 5.51, 22.182], [5.924, 6.075, 17.048], [10.501, 2.828, 18.606], [2.954, 2.121, 20.12], [2.611, 2.007, 22.18], [1.49, 7.259, 21.891], [10.864, 6.48, 16.523], [7.861, 2.006, 22.189], [7.088, 9.566, 17.606], [7.247, 0.889, 15.42], [7.511, 0.292, 19.411], [1.893, 8.759, 18.066], [6.746, 3.757, 21.897], [7.043, 7.46, 15.216], [2.61, 9.008, 22.179], [1.495, 0.257, 21.89], [1.173, 5.507, 23.706], [6.42, 5.507, 23.71], [8.092, 8.984, 20.075], [3.931, 3.563, 18.933], [10.524, 7.256, 23.283], [9.272, 0.25, 21.703], [4.04, 8.667, 17.902], [9.06, 8.366, 12.143], [5.591, 0.604, 19.28], [1.436, 1.93, 17.573], [4.019, 3.758, 21.699], [10.529, 0.254, 23.283], [9.232, 5.508, 23.657], [9.235, 2.008, 23.658], [8.974, 7.136, 15.88], [3.979, 5.512, 23.653], [10.753, 8.202, 18.914], [5.094, 3.483, 17.253], [7.86, 9.006, 22.187], [4.014, 7.265, 21.697], [1.494, 3.758, 21.891], [3.982, 2.009, 23.652], [5.271, 7.258, 23.282], [6.423, 2.006, 23.709], [4.1, 7.083, 19.578], [10.57, 7.813, 14.267], [9.232, 9.005, 23.66], [9.17, 7.342, 19.583], [8.788, 0.893, 17.887], [6.605, 1.731, 12.738], [1.649, 10.664, 18.464], [1.513, 5.423, 18.677], [1.284, 7.816, 11.659], [1.401, 7.174, 15.34], [8.171, 10.478, 16.58], [1.759, 8.824, 15.924], [9.289, 9.328, 15.819], [10.391, 5.486, 19.273], [9.627, 4.164, 13.843], [8.389, 3.051, 14.597], [6.683, 5.784, 18.724], [8.317, 7.036, 17.722], [5.726, 5.219, 14.554], [9.076, 0.29, 13.344], [0.83, 3.874, 14.397], [10.392, 7.351, 12.521], [8.882, 5.471, 14.794], [4.596, 0.076, 13.283], [7.864, 1.535, 13.927], [1.688, 5.002, 13.351], [3.437, 1.735, 17.831]]}, "run_times": ["melt and quench of 2 cells with the learned potential PET-MAD, 64 runs (167 atoms): 1,915 to 5,042 s each on 4 vCPUs (AMD EPYC, Intel Xeon).", "r²SCAN relaxation, 128 runs (167 atoms): 102 to 1,306 s each on 16 vCPUs (AMD EPYC, Intel Xeon).", "HSE06 single point, 4 runs (167 atoms): 376 to 426 s each on 16 vCPUs (AMD EPYC)."]}